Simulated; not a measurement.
{"reaction": "[Hf(H₃SiO₄)(OH)₃(H₂O)₂] + H₄SiO₄ ⇌ [Hf(H₃SiO₄)₂(OH)₂(H₂O)₂] + H₂O", "what": "Exchange of hydroxide, oxide or water for H₄SiO₄, to give Hf(IV) with 2 × silicate, at a net charge of 0", "ligand": {"name": "silicate", "as_a_neutral_molecule": "H₄SiO₄", "SMILES_without_its_movable_protons,_and_with_its_donors_numbered": "[O-:1][Si]([O-:2])([O-:3])[O-:4]"}, "about": "An equilibrium in water at 25 °C and infinite dilution, of the sort that decides what wet etches, cleans and polishes dissolve and keep in solution. A complex here has one central atom, and is given in its lowest form found, with whatever number of bound waters that has. Ions and ligands are crossed to fill series, so many of these species would really precipitate, polymerise or react further, or form too slowly to be seen, and none of that is considered.", "series": ["Exchange of hydroxide, oxide or water for H₄SiO₄, to give M(IV) with 2 × silicate, at a net charge of 0", "Exchange of hydroxide, oxide or water for L, with a charge of 0, to give Hf(IV) with 2 × L, at a net charge of 0", "Exchange of hydroxide, oxide or water for H₄SiO₄, to give Hf(IV) with n × silicate, at a net charge of 0", "Exchange of hydroxide, oxide or water for H₄SiO₄, to give Hf(IV) with 2 × silicate, at a net charge of q"], "method": {"solvent": "There are two models of the water, both inside a continuum. The fuller one gives each solute 12 explicit outer waters, beyond any that are bound to its centre. The other has no outer waters. The continuum has no hydrogen bonds, and hydrates small or highly charged ions too weakly, so without outer waters a reaction that neutralises charge is often too favourable by many powers of ten.", "structures": "The learned potential OrbMol-v2, with a cheap continuum and corrections from DFT, searched the number of bound waters, the donors, the protons' places, the shape and the conformation. The lowest forms were then relaxed in B3LYP-D4 by PySCF, in C-PCM water with SMD's radii, with def2-SVP on H to F, def2-TZVP on heavier atoms (less the main groups' f functions), and diffuse functions on N, chalcogens and halogens. They were ranked by their free energy in ωB97M-V, the main method, less 8 kJ/mol for each bound water, which is our estimate of its gain from outer waters. The lowest was given outer waters, as were any close second and any likely form with one or two more bound waters, which may last only among outer ones. The lowest of those was then taken, by that method and the potential's vibrations, or by DFT's own where those were in doubt. It's used in every method. The model with no outer waters uses the form from which that cluster was begun, which needn't be its own lowest. Except under its clusters, a species is described below as it is with no outer waters.", "outer_waters": "The learned potential searched about 250 arrangements of the outer waters on that form, and B3LYP-D4 relaxed the whole of the likeliest cluster in which the solute keeps its protons and ligands. Its vibrations are from one-sided differences of DFT's forces, less the potential's estimate of their anharmonic error. A solute X has the chemical potential of X(H₂O)₁₂, less that of (H₂O)₁₂ at a twelfth of the liquid's concentration. One minimum so stands for the liquid's many arrangements. Bound waters may come off as it relaxes, which leaves more than 12 outer ones, and those further ones are subtracted at water's own chemical potential. The solute's conformation isn't searched again among the waters, so it may keep an inner hydrogen bond that they would really open. A free ligand, or an ion with only water's ligands, usually has the mean of two or three independent searches. Any CCSD(T) value with outer waters is ωB97M-V's, plus what CCSD(T) changes in the reaction without them, in which each proton is for this counted as H₃O⁺ less H₂O. There is none if a species has another form among the waters.", "free_energies": "All methods share the terms for nuclear motion: a rigid rotor with B3LYP-D4's unscaled harmonic vibrations, from differences of its forces, with Grimme's free-rotor entropy for modes under about 100 cm⁻¹. Small imaginary wavenumbers, which waters' nearly free turns often give, count as real. The terms include the spin's multiplicity and the symmetry number, which for a complex and its clusters is that of its donors on the nearest ideal polyhedron, halved if it's chiral and its ligand isn't. A linear complex has the whole molecule's, if that is larger. Other forms, conformers and orbital degeneracy aren't counted. Solutes are at 1 mol/L, and water is the pure liquid.", "stand_ins": "So it searched again, with a closed-shell element standing in for the centre, for the outer waters of [Hf(H₃SiO₄)(OH)₃(H₂O)₂], and for the outer waters of [Hf(H₃SiO₄)₂(OH)₂(H₂O)₂]. DFT relaxed both results with the real element, and the second was taken if it was clearly lower or a new form.", "energies": "Final energies are single points by PySCF, in the def2-TZVPD basis with density fitting, in SMD's continuum of water at 25 °C, with SMD18's radii for Br and I and at least 2 Å for each metal. Elements past Kr have def2's scalar-relativistic core potentials, and there is no other relativity, no spin–orbit coupling and no counterpoise correction. The second continuum is C-PCM, with 1.2 times the van der Waals radii (1.32 Å for H, and at least 2.4 Å for metals) and no surface tensions. The values in a vacuum are on the same structures. There most ions with two or more negative charges don't bind their last electrons, which only the basis holds in.", "water": "With outer waters, a water molecule's chemical potential is the step from (H₂O)₁₂ to (H₂O)₁₃, by the means of about 16 searches of each. Without them, it's that of one molecule in the continuum, at 55.34 mol/L.", "properties": "Charges, spins and Wiberg's bond orders are of ωB97M-V's orbitals in SMD, in intrinsic atomic orbitals that are built on the free atoms' Hartree–Fock orbitals. The frontier levels are that calculation's too, where the lowest empty one is often a diffuse state, and the dipole is about the centre of mass.", "tests": "Of 464 species that were searched again with twice the starts, 13 came out over 14 kJ/mol lower with outer waters, which is 2.5 powers of ten in a constant, and 13 as much higher. The largest fall was 25 kJ/mol. Of 925 searches of outer waters on ions that had several, 1 ended over 25 kJ/mol above their middle one, or the lower of two. Such a stray is left out, but wouldn't be noticed in a complex with a ligand, which nearly always has only one. In 189 reactions with no outer waters, ωB97M-V/def2-QZVPPD was 2.9 kJ/mol from the main method on average (4.2% of their free energies' mean size). In 189 reactions with no outer waters, ωB97M-V by Psi4 was 0.9 kJ/mol from the main method on average (1.3% of their free energies' mean size).", "runs": "The runs below include those on rival forms, whose warnings needn't apply to the forms that are used."}, "results": [{"model": "with 12 outer waters", "equation": "[Hf(H₃SiO₄)(OH)₃(H₂O)₂] + H₄SiO₄ ⇌ [Hf(H₃SiO₄)₂(OH)₂(H₂O)₂] + H₂O", "known_error": "We found too few measured constants of this sort to check it. As a rough guide, this is the check of our binding constants. Against 553 binding constants that were measured, or follow from measured constants, ωB97M-V's values with 12 outer waters were 2.5 powers of ten off on average (50% of their mean size), with a mean error of +1.8.", "scatter": "Independent searches of one solute's outer waters scatter by about 6 kJ/mol, which here is a standard deviation of about 1.5 in the value.", "log₁₀ K of exchange": {"ωB97M-V": 4.7, "PBE0-D3(BJ)": 4.9, "r²SCAN-D4": 3.3}, "agreement": "The 3 methods agree in sign, and span 1.6, or 34% of ωB97M-V's value. They share the structures and the model of the water, whose errors aren't in that spread."}, {"model": "with no outer waters", "equation": "[Hf(H₃SiO₄)(OH)₃(H₂O)₂] + H₄SiO₄ ⇌ [Hf(H₃SiO₄)₂(OH)₂(H₂O)₂] + H₂O", "known_error": "We found too few measured constants of this sort to check it. As a rough guide, this is the check of our binding constants. Against 553 binding constants that were measured, or follow from measured constants, ωB97M-V's values with no outer waters were 9.3 powers of ten off on average (185% of their mean size), with a mean error of +9.3.", "log₁₀ K of exchange": {"ωB97M-V": 4.7, "PBE0-D3(BJ)": 4.9, "r²SCAN-D4": 4.6, "LC-ωPBE-D3(BJ)": 5.3}, "agreement": "The 4 methods agree in sign, and span 0.7, or 15% of ωB97M-V's value. They share the structures and the model of the water, whose errors aren't in that spread.", "in_another_continuum": {"ωB97M-V in C-PCM": 4.4}}], "free_energy's_parts_kJ_per_mol": {"ωB97M-V energy in a vacuum": -17.8, "ωB97M-V SMD solvation": -34.1, "B3LYP-D4 nuclear motion, with spin and symmetry": 24.9, "total with no outer waters": -27.1, "ωB97M-V change to the model with outer waters": 0.3, "total with 12 outer waters": -26.7}, "second_search": {"about": "The species were searched again, with twice the starts and other random numbers, and their outer waters once more. The record's other values are the first search's.", "equation": "[Hf(H₃SiO₄)(OH)₃(H₂O)₂] + H₄SiO₄ ⇌ [Hf(H₃SiO₄)₂(OH)₂(H₂O)₂] + H₂O", "ωB97M-V's log₁₀ K of exchange": {"with 12 outer waters": 3.4, "with no outer waters": 4.1}, "ωB97M-V_free_energy_above_the_first_search's_form_with_no_outer_waters_kJ_per_mol": {"[Hf(H₃SiO₄)(OH)₃(H₂O)₂]": -3.2, "H₄SiO₄": -1.1, "[Hf(H₃SiO₄)₂(OH)₂(H₂O)₂]": -0.7}}, "species": [{"species": "[Hf(H₃SiO₄)(OH)₃(H₂O)₂]", "spin": "singlet", "coordination_number": 6, "shape": "distorted octahedral", "opposite_each_other": ["H₂O and OH", "H₂O and OH", "O of H₃SiO₄ and OH"], "bonds_to_the_centre": [{"donor": "O of H₃SiO₄", "B3LYP-D4_lengths_Å": [2.08], "ωB97M-V_bond_orders": [0.63]}, {"donor": "OH", "B3LYP-D4_lengths_Å": [2.008, 2.012, 2.045], "ωB97M-V_bond_orders": [0.84, 0.84, 0.74]}, {"donor": "H₂O", "B3LYP-D4_lengths_Å": [2.317, 2.356], "ωB97M-V_bond_orders": [0.31, 0.29]}], "ωB97M-V_charges_e": {"Hf": 1.71, "H₃SiO₄": -0.61, "OH, on average": -0.47, "H₂O, on average": 0.16}, "the_ligands'_movable_protons_are_on": {"O": 3}, "most_positive_proton": {"on": "O", "ωB97M-V_charge_e": 0.44, "B3LYP-D4_bond_length_Å": 0.971}, "ωB97M-V_levels_eV": {"highest filled": -10.729, "lowest empty": 0.516}, "ωB97M-V_dipole_D": 15.29, "ωB97M-V_SMD_solvation_energy_kJ_per_mol": -195.3, "B3LYP-D4_zero_point_energy_kJ_per_mol": 349.5, "symmetry_number": 1, "searched": {"relaxations by the learned potential": 660, "constitutions ranked by DFT": 66, "forms that DFT began to relax": 13}, "other_forms": [{"form": "[Hf(H₃SiO₄)(OH)₃(H₂O)]", "spin": "singlet", "shape": "trigonal bipyramidal", "donors": {"O of H₃SiO₄": 1, "H₂O": 1, "OH": 3}, "the_ligands'_movable_protons_are_on": {"O": 3}, "free_energy_above_it_with_no_outer_waters_kJ_per_mol": {"ωB97M-V": 11.7, "PBE0-D3(BJ)": 4.9, "r²SCAN-D4": 11.8, "LC-ωPBE-D3(BJ)": 7.3}}, {"form": "[Hf(H₃SiO₄)(OH)₃(H₂O)₃]", "spin": "singlet", "shape": "pentagonal bipyramidal", "donors": {"O of H₃SiO₄": 1, "OH": 3, "H₂O": 3}, "the_ligands'_movable_protons_are_on": {"O": 3}, "free_energy_above_it_with_no_outer_waters_kJ_per_mol": {"ωB97M-V": 29.6, "PBE0-D3(BJ)": 36.9, "r²SCAN-D4": 29.5, "LC-ωPBE-D3(BJ)": 36.8}}], "forms_compared_with_outer_waters": {"about": "Each is from its own search, and as DFT left it. Their free energies are by ωB97M-V and the learned potential's vibrations, and are unsure by about 10 kJ/mol. ", "forms": [{"form": "[Hf(H₃SiO₄)(OH)₃(H₂O)₂]", "spin": "singlet", "shape": "octahedral", "donors": {"O of H₃SiO₄": 1, "OH": 3, "H₂O": 2}, "the_ligands'_movable_protons_are_on": {"O": 3}, "free_energy_kJ_per_mol": 0}, {"form": "[Hf(H₃SiO₄)(OH)₃(H₂O)₃]", "spin": "singlet", "shape": "capped octahedral", "donors": {"O of H₃SiO₄": 1, "OH": 3, "H₂O": 3}, "the_ligands'_movable_protons_are_on": {"O": 3}, "free_energy_kJ_per_mol": 16}]}, "its_clusters_with_outer_waters": [{"hydrogen_bonds_given_to_the_outer_waters": 8, "hydrogen_bonds_taken_from_them": 7, "ωB97M-V_charge_on_them_e": 0.18, "B3LYP-D4_bonds_to_the_centre_Å": {"O of H₃SiO₄": [2.046], "OH": [2.005, 2.041, 2.092], "H₂O": [2.313, 2.333]}, "ωB97M-V_chemical_potential_less_that_with_no_outer_waters_kJ_per_mol": -21.8}]}, {"species": "H₄SiO₄", "spin": "singlet", "the_ligands'_movable_protons_are_on": {"O": 4}, "most_positive_proton": {"on": "O", "ωB97M-V_charge_e": 0.428, "B3LYP-D4_bond_length_Å": 0.969}, "ωB97M-V_most_negative_donor's_charge_e": -0.92, "ωB97M-V_levels_eV": {"highest filled": -11.719, "lowest empty": 0.585}, "ωB97M-V_dipole_D": 0.04, "ωB97M-V_SMD_solvation_energy_kJ_per_mol": -61.8, "B3LYP-D4_zero_point_energy_kJ_per_mol": 146.7, "symmetry_number": 2, "searched": {"relaxations by the learned potential": 176, "constitutions ranked by DFT": 1, "forms that DFT began to relax": 5}, "its_clusters_with_outer_waters": [{"hydrogen_bonds_given_to_the_outer_waters": 4, "hydrogen_bonds_taken_from_them": 5, "ωB97M-V_charge_on_them_e": 0.13, "ωB97M-V_chemical_potential_less_that_with_no_outer_waters_kJ_per_mol": 3.9}, {"hydrogen_bonds_given_to_the_outer_waters": 4, "hydrogen_bonds_taken_from_them": 5, "ωB97M-V_charge_on_them_e": 0.13, "ωB97M-V_chemical_potential_less_that_with_no_outer_waters_kJ_per_mol": 3.7}, {"hydrogen_bonds_given_to_the_outer_waters": 4, "hydrogen_bonds_taken_from_them": 5, "ωB97M-V_charge_on_them_e": 0.12, "ωB97M-V_chemical_potential_less_that_with_no_outer_waters_kJ_per_mol": 6.5}]}, {"species": "[Hf(H₃SiO₄)₂(OH)₂(H₂O)₂]", "spin": "singlet", "coordination_number": 6, "shape": "octahedral", "opposite_each_other": ["H₂O and O of H₃SiO₄", "H₂O and OH", "O of H₃SiO₄ and OH"], "bonds_to_the_centre": [{"donor": "O of H₃SiO₄", "B3LYP-D4_lengths_Å": [2.033, 2.068], "ωB97M-V_bond_orders": [0.74, 0.63]}, {"donor": "OH", "B3LYP-D4_lengths_Å": [2.014, 2.038], "ωB97M-V_bond_orders": [0.83, 0.75]}, {"donor": "H₂O", "B3LYP-D4_lengths_Å": [2.297, 2.3], "ωB97M-V_bond_orders": [0.33, 0.33]}], "ωB97M-V_charges_e": {"Hf": 1.72, "H₃SiO₄, on average": -0.59, "H₂O, on average": 0.2, "OH, on average": -0.46}, "the_ligands'_movable_protons_are_on": {"O": 6}, "most_positive_proton": {"on": "O", "ωB97M-V_charge_e": 0.443, "B3LYP-D4_bond_length_Å": 0.971}, "ωB97M-V_levels_eV": {"highest filled": -10.806, "lowest empty": 0.412}, "ωB97M-V_dipole_D": 19.96, "ωB97M-V_SMD_solvation_energy_kJ_per_mol": -260.4, "B3LYP-D4_zero_point_energy_kJ_per_mol": 442.2, "symmetry_number": 0.5, "searched": {"relaxations by the learned potential": 308, "constitutions ranked by DFT": 32, "forms that DFT began to relax": 9}, "other_forms": [{"form": "[Hf(H₃SiO₄)₂(OH)₂(H₂O)₃]", "spin": "singlet", "shape": "pentagonal bipyramidal", "donors": {"O of H₃SiO₄": 2, "H₂O": 3, "OH": 2}, "the_ligands'_movable_protons_are_on": {"O": 6}, "free_energy_above_it_with_no_outer_waters_kJ_per_mol": {"ωB97M-V": 24.3, "PBE0-D3(BJ)": 28.7, "r²SCAN-D4": 22.0, "LC-ωPBE-D3(BJ)": 30.8}}, {"form": "[Hf(H₃SiO₄)₂(OH)₂(H₂O)]", "spin": "singlet", "shape": "trigonal bipyramidal", "donors": {"O of H₃SiO₄": 2, "OH": 2, "H₂O": 1}, "the_ligands'_movable_protons_are_on": {"O": 6}, "free_energy_above_it_with_no_outer_waters_kJ_per_mol": {"ωB97M-V": 23.9, "PBE0-D3(BJ)": 16.4, "r²SCAN-D4": 23.2, "LC-ωPBE-D3(BJ)": 20.5}}], "B3LYP-D4_harmonic_wavenumbers_cm⁻¹": "40 47 56 76 82 102 104 110 123 133 136 144 153 155 168 172 177 186 196 209 214 220 228 237 239 260 292 296 309 323 324 332 350 382 394 397 409 455 475 505 508 514 528 563 626 667 770 776 800 803 822 840 868 890 900 914 970 1012 1037 1080 1150 1556 1559 3303 3476 3499 3752 3754 3797 3812 3813 3830 3832 3836 3861", "B3LYP-D4_atoms_Å": "Hf 0.000 0.000 0.000; O 1.125 0.348 -1.657; Si 1.254 -0.369 -3.095; O 2.846 -0.513 -3.463; O 0.550 0.452 -4.324; O 0.509 -1.849 -2.985; O -1.792 0.096 -1.029; Si -2.562 -0.086 -2.418; O -4.188 0.102 -2.279; O -2.280 -1.538 -3.129; O -2.068 1.031 -3.545; O -0.542 2.216 0.288; O 1.346 0.421 1.439; O 0.310 -1.998 -0.261; O -1.440 -0.483 1.723; H 3.094 -0.896 -4.317; H -0.390 0.710 -4.186; H 0.461 -2.162 -2.043; H -4.633 -0.312 -1.525; H -1.333 -1.797 -3.182; H -2.083 1.966 -3.287; H -0.238 2.726 1.056; H -1.426 2.545 0.057; H 1.396 1.088 2.134; H -0.239 -2.675 0.158; H -1.231 -0.219 2.633; H -2.395 -0.356 1.603", "forms_compared_with_outer_waters": {"about": "Each is from its own search, and as DFT left it. Their free energies are by ωB97M-V and the learned potential's vibrations, and are unsure by about 10 kJ/mol. ", "forms": [{"form": "[Hf(H₃SiO₄)₂(OH)₂(H₂O)₂]", "spin": "singlet", "shape": "octahedral", "donors": {"O of H₃SiO₄": 2, "H₂O": 2, "OH": 2}, "the_ligands'_movable_protons_are_on": {"O": 6}, "free_energy_kJ_per_mol": 0}, {"form": "[Hf(H₃SiO₄)₂(OH)₂(H₂O)₃]", "spin": "singlet", "shape": "pentagonal bipyramidal", "donors": {"O of H₃SiO₄": 2, "H₂O": 3, "OH": 2}, "the_ligands'_movable_protons_are_on": {"O": 6}, "free_energy_kJ_per_mol": 5}]}, "its_clusters_with_outer_waters": [{"hydrogen_bonds_given_to_the_outer_waters": 8, "hydrogen_bonds_taken_from_them": 6, "ωB97M-V_charge_on_them_e": 0.26, "B3LYP-D4_bonds_to_the_centre_Å": {"O of H₃SiO₄": [2.033, 2.044], "OH": [2.029, 2.07], "H₂O": [2.248, 2.312]}, "ωB97M-V_chemical_potential_less_that_with_no_outer_waters_kJ_per_mol": -25.7}], "the_first_cluster's_B3LYP-D4_atoms_Å": "Hf 0.000 0.000 0.000; O 1.168 -0.169 -1.655; Si 1.119 -0.462 -3.242; O 2.634 -0.716 -3.809; O 0.490 0.777 -4.133; O 0.158 -1.759 -3.572; O -1.556 0.484 -1.234; Si -2.601 0.345 -2.432; O -4.123 0.667 -1.914; O -2.631 -1.180 -3.067; O -2.176 1.312 -3.703; O 0.327 2.286 0.101; O 1.519 0.078 1.405; O -0.348 -1.980 0.274; O -1.559 0.456 1.555; H 3.303 -0.080 -3.445; H -0.479 0.951 -4.059; H 0.234 -2.522 -2.933; H -4.140 1.098 -1.028; H -1.752 -1.496 -3.372; H -2.030 2.278 -3.521; H 0.629 2.590 0.972; H -0.464 2.862 -0.129; H 2.131 0.820 1.504; H -0.332 -2.414 1.160; H -1.388 0.607 2.526; H -2.348 0.985 1.279; O 3.873 5.067 -0.236; H 3.314 5.850 -0.108; H 4.182 4.842 0.656; O 1.084 3.461 -3.770; H 1.646 3.431 -2.959; H 0.969 2.509 -3.992; O 1.062 -0.987 3.773; H 1.321 -0.587 2.887; H 1.874 -1.053 4.297; O 2.573 2.993 -1.502; H 1.833 2.698 -0.931; H 3.013 3.732 -1.019; O -3.619 1.943 0.521; H -3.061 2.681 0.170; H -4.278 2.358 1.096; O -2.845 -2.824 -0.695; H -1.985 -2.524 -0.321; H -2.880 -2.371 -1.559; O -0.251 -3.170 2.774; H 0.222 -2.440 3.242; H -1.130 -3.202 3.181; O -0.985 0.763 4.144; H -0.231 0.122 4.180; H -1.666 0.393 4.726; O -1.802 3.743 -0.493; H -1.785 4.635 -0.113; H -1.749 3.866 -1.479; O 4.258 1.157 -2.678; H 4.749 1.674 -3.334; H 3.663 1.810 -2.232; O 0.387 -3.656 -1.696; H 0.126 -3.082 -0.923; H -0.318 -4.318 -1.764; O -1.496 3.862 -3.158; H -1.862 4.593 -3.679; H -0.522 3.810 -3.383"}], "run_times": ["a search by a learned potential (OrbMol-v2, with a cheap continuum), with single points by B3LYP-D4 in C-PCM water in PySCF, 2 runs (9 to 27 atoms): 56 to 299 s each on 16 vCPUs (AMD EPYC, Intel Xeon).", "relaxation of the likeliest forms by B3LYP-D4 in C-PCM water, in PySCF, 4 runs (21 to 24 atoms): 190 to 1,156 s each on 8 vCPUs (AMD EPYC, Intel Xeon).", "a search by a learned potential (OrbMol-v2, with a cheap continuum), with single points and forces by B3LYP-D4 in C-PCM water in PySCF, 5 runs (27 to 33 atoms): 408 to 1,496 s each on 16 vCPUs (AMD EPYC, Intel Xeon).", "a search by a learned potential (OrbMol-v2, with a cheap continuum), with single points by B3LYP-D4 in C-PCM water in PySCF, 2 runs (3 to 9 atoms): 18 to 60 s each on 8 vCPUs (AMD EPYC).", "relaxation of the likeliest forms by B3LYP-D4 in C-PCM water, in PySCF, 3 runs (3 to 9 atoms): 17 to 154 s each on 4 vCPUs (AMD EPYC).", "vibrations by B3LYP-D4 in C-PCM water, in PySCF, 3 runs (3 to 9 atoms): 5 to 172 s each on 4 vCPUs (AMD EPYC).", "def2-TZVPD single points in PySCF, in four functionals in SMD water, and in ωB97M-V also in C-PCM and a vacuum, 17 runs (3 to 24 atoms): 11 to 1,012 s each on 4 vCPUs (AMD EPYC, Intel Xeon).", "vibrations by B3LYP-D4 in C-PCM water, in PySCF, 10 runs (18 to 27 atoms): 365 to 2,226 s each on 16 vCPUs (AMD EPYC, Intel Xeon).", "a search for forms with more bound waters by a learned potential (OrbMol-v2, with a cheap continuum), with single points by B3LYP-D4 in C-PCM water in PySCF, 4 runs (27 to 33 atoms): 100 to 328 s each on 8 vCPUs (AMD EPYC, Intel Xeon).", "a search of outer waters by a learned potential (OrbMol-v2, with a cheap continuum), 11 runs (45 to 66 atoms): 646 to 1,660 s each on 32 vCPUs (AMD EPYC, Intel Xeon).", "relaxation with outer waters by B3LYP-D4 in C-PCM water, in PySCF, 8 runs (45 to 57 atoms): 342 to 2,008 s each on 16 vCPUs (AMD EPYC, Intel Xeon).", "a search of outer waters by a learned potential (OrbMol-v2, with a cheap continuum), with a closed-shell stand-in for the centre, 7 runs (57 to 66 atoms): 762 to 2,157 s each on 32 vCPUs (AMD EPYC, Intel Xeon).", "def2-TZVPD single points in PySCF, in three functionals in SMD water, 6 runs (57 to 63 atoms): 644 to 1,624 s each on 32 vCPUs (AMD EPYC, Intel Xeon).", "relaxation with outer waters by B3LYP-D4 in C-PCM water, in PySCF, 10 runs (60 to 66 atoms): 734 to 2,682 s each on 32 vCPUs (AMD EPYC, Intel Xeon).", "vibrations with outer waters by B3LYP-D4 in C-PCM water, in PySCF, 18 runs (45 to 63 atoms): 1,294 to 4,581 s each on 32 vCPUs (AMD EPYC, Intel Xeon).", "def2-TZVPD single points in PySCF, in three functionals in SMD water, 4 runs (45 atoms): 561 to 651 s each on 16 vCPUs (AMD EPYC, Intel Xeon).", "relaxation of the likeliest forms by B3LYP-D4 in C-PCM water, in PySCF, 2 runs (30 to 33 atoms): 1,274 to 1,455 s each on 16 vCPUs (AMD EPYC).", "def2-TZVPD single points in PySCF, in four functionals in SMD water, and in ωB97M-V also in C-PCM and a vacuum, 8 runs (24 to 30 atoms): 721 to 1,133 s each on 8 vCPUs (AMD EPYC, Intel Xeon).", "vibrations by B3LYP-D4 in C-PCM water, in PySCF, 2 runs (30 atoms): 1,239 to 1,389 s each on 32 vCPUs (AMD EPYC, Intel Xeon).", "def2-TZVPD single points in PySCF, in three functionals in SMD water (66 atoms): 1,058 s on 60 vCPUs (Intel Xeon)."]}